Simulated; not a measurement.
{"formula": "Co2O(PO4)", "space_group": "C2/c", "property": "infrared spectrum", "method": {"name": "r²SCAN+U (U = 2.3 eV on Co), from the harmonic vibrations at Γ and the Born charges, with those charges from Berry phases, and with the electronic permittivity in HSE06", "program": "dft", "known_error": "In our tests of r²SCAN on 200 measured infrared and Raman lines of 41 crystals, half of the frequencies were within 1.6% and nine in ten within 7%, soft ones worst, but no intensity was compared with a measurement; none of those tests was on a magnet."}, "notes": ["In our tests HSE06's electronic permittivity was 5% below the measured one in MnO, and 7 to 25% below PBEsol+U's in four oxides.", "By symmetry, the optical modes are 8Ag + 10Bg, seen in Raman spectra alone; and 13Au + 14Bu, seen in infrared spectra alone.", "Only a few kinds of bond are examined in naming a mode's motion, so it may also stretch others.", "The lines are at their harmonic, transverse frequencies. Stability away from Γ wasn't calculated. Intensities are areas, averaged over directions and for a mole of the formula as it's written. A relative one has the largest as 100, and is null where symmetry forbids the line. Brackets give the direction of the field that is absorbed. Only the main shares of the kinetic energy are given.", "The remaining notes are on the crystal's structure and ground state.", "In our tests on oxides, the gap in r²SCAN with a U missed measured ones by 0.5 eV on average, and was about as often too wide as too narrow.", "r²SCAN+U can choose the wrong magnetic order, or give one to a crystal that really has none."], "values": {"infrared_active_lines": 27, "strongest_line_cm-1": 552, "its_intensity_km_per_mol": 1927, "total_intensity_km_per_mol": 8889, "highest_polar_longitudinal_frequency_cm-1": 1138, "lines": [{"frequency_cm-1": 112, "symmetry": "Bg", "relative_intensity": null, "raman_active": true, "kinetic_energy": "O 95%", "motion": "turns PO₄ groups"}, {"frequency_cm-1": 116, "symmetry": "Bu (⊥ b)", "relative_intensity": 6, "raman_active": false, "kinetic_energy": "Co 80%, O 18%"}, {"frequency_cm-1": 118, "symmetry": "Au (∥ b)", "relative_intensity": 0, "raman_active": false, "kinetic_energy": "O 58%, Co 41%"}, {"frequency_cm-1": 130, "symmetry": "Bu (⊥ b)", "relative_intensity": 1, "raman_active": false, "kinetic_energy": "Co 62%, O 37%"}, {"frequency_cm-1": 130, "symmetry": "Au (∥ b)", "relative_intensity": 0, "raman_active": false, "kinetic_energy": "Co 98%"}, {"frequency_cm-1": 136, "symmetry": "Ag", "relative_intensity": null, "raman_active": true, "kinetic_energy": "O 94%", "motion": "turns PO₄ groups"}, {"frequency_cm-1": 165, "symmetry": "Bu (⊥ b)", "relative_intensity": 0, "raman_active": false, "kinetic_energy": "Co 93%"}, {"frequency_cm-1": 185, "symmetry": "Au (∥ b)", "relative_intensity": 0, "raman_active": false, "kinetic_energy": "Co 96%"}, {"frequency_cm-1": 190, "symmetry": "Bu (⊥ b)", "relative_intensity": 30, "raman_active": false, "kinetic_energy": "Co 54%, O 34%"}, {"frequency_cm-1": 192, "symmetry": "Bg", "relative_intensity": null, "raman_active": true, "kinetic_energy": "O 75%, P 25%", "motion": "shifts PO₄ groups"}, {"frequency_cm-1": 226, "symmetry": "Au (∥ b)", "relative_intensity": 0, "raman_active": false, "kinetic_energy": "Co 64%, O 35%"}, {"frequency_cm-1": 231, "symmetry": "Bu (⊥ b)", "relative_intensity": 1, "raman_active": false, "kinetic_energy": "Co 53%, O 47%"}, {"frequency_cm-1": 275, "symmetry": "Bg", "relative_intensity": null, "raman_active": true, "kinetic_energy": "O 99%", "motion": "turns PO₄ groups"}, {"frequency_cm-1": 284, "symmetry": "Au (∥ b)", "relative_intensity": 5, "raman_active": false, "kinetic_energy": "Co 72%, O 28%"}, {"frequency_cm-1": 297, "symmetry": "Bg", "relative_intensity": null, "raman_active": true, "kinetic_energy": "O 73%, P 27%", "motion": "shifts PO₄ groups"}, {"frequency_cm-1": 298, "symmetry": "Ag", "relative_intensity": null, "raman_active": true, "kinetic_energy": "O 74%, P 26%", "motion": "shifts PO₄ groups"}, {"frequency_cm-1": 303, "symmetry": "Bu (⊥ b)", "relative_intensity": 12, "raman_active": false, "kinetic_energy": "Co 79%, O 21%"}, {"frequency_cm-1": 327, "symmetry": "Au (∥ b)", "relative_intensity": 0, "raman_active": false, "kinetic_energy": "Co 58%, O 37%"}, {"frequency_cm-1": 328, "symmetry": "Bu (⊥ b)", "relative_intensity": 29, "raman_active": false, "kinetic_energy": "O 49%, Co 43%", "motion": "stretches Co–O"}, {"frequency_cm-1": 338, "symmetry": "Au (∥ b)", "relative_intensity": 22, "raman_active": false, "kinetic_energy": "Co 52%, O 37%", "motion": "stretches Co–O"}, {"frequency_cm-1": 346, "symmetry": "Ag", "relative_intensity": null, "raman_active": true, "kinetic_energy": "O 99%", "motion": "bends PO₄ groups"}, {"frequency_cm-1": 351, "symmetry": "Bu (⊥ b)", "relative_intensity": 2, "raman_active": false, "kinetic_energy": "O 86%", "motion": "stretches Co–O"}, {"frequency_cm-1": 353, "symmetry": "Bg", "relative_intensity": null, "raman_active": true, "kinetic_energy": "O 95%", "motion": "stretches Co–O"}, {"frequency_cm-1": 361, "symmetry": "Ag", "relative_intensity": null, "raman_active": true, "kinetic_energy": "O 96%"}, {"frequency_cm-1": 377, "symmetry": "Au (∥ b)", "relative_intensity": 0, "raman_active": false, "kinetic_energy": "O 96%", "motion": "bends PO₄ groups"}, {"frequency_cm-1": 386, "symmetry": "Bu (⊥ b)", "relative_intensity": 7, "raman_active": false, "kinetic_energy": "O 92%", "motion": "turns PO₄ groups"}, {"frequency_cm-1": 427, "symmetry": "Au (∥ b)", "relative_intensity": 12, "raman_active": false, "kinetic_energy": "Co 55%, O 44%", "motion": "stretches Co–O"}, {"frequency_cm-1": 482, "symmetry": "Ag", "relative_intensity": null, "raman_active": true, "kinetic_energy": "O 100%", "motion": "bends PO₄ groups"}, {"frequency_cm-1": 518, "symmetry": "Bu (⊥ b)", "relative_intensity": 15, "raman_active": false, "kinetic_energy": "O 72%, P 21%", "motion": "bends PO₄ groups"}, {"frequency_cm-1": 531, "symmetry": "Au (∥ b)", "relative_intensity": 0, "raman_active": false, "kinetic_energy": "O 98%", "motion": "bends PO₄ groups"}, {"frequency_cm-1": 544, "symmetry": "Bg", "relative_intensity": null, "raman_active": true, "kinetic_energy": "O 73%, P 27%", "motion": "bends PO₄ groups"}, {"frequency_cm-1": 552, "symmetry": "Bu (⊥ b)", "relative_intensity": 100, "raman_active": false, "kinetic_energy": "O 76%, P 18%", "motion": "stretches Co–O"}, {"frequency_cm-1": 593, "symmetry": "Bg", "relative_intensity": null, "raman_active": true, "kinetic_energy": "O 79%, P 21%", "motion": "stretches Co–O"}, {"frequency_cm-1": 606, "symmetry": "Au (∥ b)", "relative_intensity": 7, "raman_active": false, "kinetic_energy": "O 67%, P 27%", "motion": "bends PO₄ groups"}, {"frequency_cm-1": 606, "symmetry": "Bu (⊥ b)", "relative_intensity": 5, "raman_active": false, "kinetic_energy": "O 67%, P 27%", "motion": "bends PO₄ groups"}, {"frequency_cm-1": 609, "symmetry": "Ag", "relative_intensity": null, "raman_active": true, "kinetic_energy": "O 76%, P 24%", "motion": "bends PO₄ groups"}, {"frequency_cm-1": 621, "symmetry": "Bg", "relative_intensity": null, "raman_active": true, "kinetic_energy": "O 84%, P 16%", "motion": "stretches Co–O"}, {"frequency_cm-1": 1002, "symmetry": "Bu (⊥ b)", "relative_intensity": 56, "raman_active": false, "kinetic_energy": "O 65%, P 35%", "motion": "stretches P–O antisymmetrically"}, {"frequency_cm-1": 1007, "symmetry": "Au (∥ b)", "relative_intensity": 0, "raman_active": false, "kinetic_energy": "O 99%", "motion": "stretches P–O symmetrically"}, {"frequency_cm-1": 1014, "symmetry": "Bg", "relative_intensity": null, "raman_active": true, "kinetic_energy": "O 61%, P 39%", "motion": "stretches P–O antisymmetrically"}, {"frequency_cm-1": 1014, "symmetry": "Ag", "relative_intensity": null, "raman_active": true, "kinetic_energy": "O 94%", "motion": "stretches P–O"}, {"frequency_cm-1": 1018, "symmetry": "Ag", "relative_intensity": null, "raman_active": true, "kinetic_energy": "O 66%, P 34%", "motion": "stretches P–O antisymmetrically"}, {"frequency_cm-1": 1031, "symmetry": "Bu (⊥ b)", "relative_intensity": 73, "raman_active": false, "kinetic_energy": "O 60%, P 40%", "motion": "stretches P–O antisymmetrically"}, {"frequency_cm-1": 1033, "symmetry": "Au (∥ b)", "relative_intensity": 75, "raman_active": false, "kinetic_energy": "O 60%, P 40%", "motion": "stretches P–O antisymmetrically"}, {"frequency_cm-1": 1044, "symmetry": "Bg", "relative_intensity": null, "raman_active": true, "kinetic_energy": "O 65%, P 35%", "motion": "stretches P–O antisymmetrically"}]}, "structure": {"cell": {"a": 7.55, "b": 7.575, "c": 6.999, "beta": 120.05}, "sites": [["Co", "4a", 0, 0, 0], ["Co", "4c", 0.25, 0.25, 0], ["P", "4e", 0, 0.381, 0.25], ["O", "4e", 0, 0.9049, 0.25], ["O", "8f", 0.0322, 0.2614, 0.0927], ["O", "8f", 0.1878, 0.4978, 0.8664]], "relaxed_in": "r²SCAN+U (U = 2.3 eV on Co)", "starting_structure": "a calculated one from the Materials Project"}, "ground_state": {"method": "r²SCAN+U", "program": "dft", "energy_above_hull_meV_per_atom": 20, "magnetic_order": "antiferromagnetic", "kind_of_order_is_decided_in_this_method": false}, "notes_on_the_results": {"notes": ["The Born charges, as means over directions and each element's atoms, are 3.32 for Co, 4.23 for P and −2.17 for O. A line's dipole needn't follow from the mean Born charges, since their principal values run from 1.79 to 7.21 for Co and from −5.38 to −1.05 for O."]}, "run_times": {"this_property": ["r²SCAN+U finite-difference Γ-point phonons with their ground state (16 atoms, 128 k-points, spin-polarised): 6.1 min on 16 vCPUs (AMD EPYC).", "r²SCAN+U single point with Berry-phase polarisation, 27 runs (16 atoms, 294 k-points, spin-polarised): 26 s to 1.7 min each on 16 vCPUs, summing to 33 min.", "HSE06 single point (16 atoms, 45 k-points, spin-polarised): 7.7 min on 16 vCPUs (Intel Xeon).", "HSE06 DFPT permittivity and Born charges with their ground state (16 atoms, 45 k-points, further k-points of its own for the field's response, spin-polarised): 15 min on 32 vCPUs (Intel Xeon).", "Together these used 21 vCPU-hours."]}}